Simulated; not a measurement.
{"formula": "SrMg30TiO32", "space_group": "P4/mmm", "property": "relaxed structure and formation energy", "method": {"name": "r²SCAN+U (U = 1.4 eV on Ti)", "program": "dft", "known_error": "On oxides and halides with a U in our tests, it missed measured formation enthalpies by 0.03 eV per atom and volumes by 1% on average. Its competing phases and elements may have used any of our builds. Put on one zero, their energies agreed within 0.13 meV per atom in nine of ten, but about one magnetic run in fifty ended in another state."}, "notes": ["A learned potential took the relaxation's first steps, and DFT finished it. No distortion of lower symmetry was looked for, except any that an order of spins or orbitals brings, so the crystal may be unstable against one.", "The hull is built from a list of measured and predicted phases of these elements, in the same method. Most of those were relaxed by a learned potential and then loosely by DFT, which in a few left the potential's cell as it was.", "The energies of the metals with a U, and of O₂, F₂ and Cl₂, each have a shift that is fitted to measured formation enthalpies.", "A label such as Mg1 counts that element's sites, in the structure's order.", "The formation energy is relative to fcc Sr (ferromagnetic in r²SCAN, unlike the real metal; the moments lower that metal by about 8 meV per Sr atom), hcp Mg, Ti's fitted energy and O₂'s fitted energy.", "In our tests on oxides, the gap in r²SCAN with a U missed measured ones by 0.5 eV on average, and was about as often too wide as too narrow.", "r²SCAN+U can choose the wrong magnetic order, or give one to a crystal that really has none."], "caution": "Some of these results are doubtful; see the notes after them.", "structure": {"cell": {"a": 8.507, "c": 8.526}, "sites": [["Sr", "1a", 0, 0, 0], ["Mg", "1b", 0, 0, 0.5], ["Mg", "1d", 0.5, 0.5, 0.5], ["Mg", "2e", 0, 0.5, 0.5], ["Mg", "2f", 0, 0.5, 0], ["Mg", "4j", 0.253, 0.253, 0], ["Mg", "4k", 0.2506, 0.2506, 0.5], ["Mg", "8s", 0.2553, 0, 0.2556], ["Mg", "8t", 0.2504, 0.5, 0.2519], ["Ti", "1c", 0.5, 0.5, 0], ["O", "2g", 0, 0, 0.2703], ["O", "2h", 0.5, 0.5, 0.2611], ["O", "4i", 0, 0.5, 0.2543], ["O", "4l", 0.27, 0, 0], ["O", "4m", 0.2533, 0, 0.5], ["O", "4n", 0.2482, 0.5, 0], ["O", "4o", 0.2493, 0.5, 0.5], ["O", "8r", 0.2498, 0.2498, 0.2495]], "relaxed_in": "r²SCAN+U (U = 1.4 eV on Ti)", "before_relaxation": {"source": "a calculated one from the Materials Project", "space_group": "P4/mmm", "cell": {"a": 8.615, "c": 8.636}, "sites": [["Sr", "1a", 0, 0, 0], ["Mg", "1b", 0, 0, 0.5], ["Mg", "1d", 0.5, 0.5, 0.5], ["Mg", "2e", 0, 0.5, 0.5], ["Mg", "2f", 0, 0.5, 0], ["Mg", "4j", 0.2528, 0.2528, 0], ["Mg", "4k", 0.2502, 0.2502, 0.5], ["Mg", "8s", 0.255, 0, 0.2552], ["Mg", "8t", 0.2503, 0.5, 0.2514], ["Ti", "1c", 0.5, 0.5, 0], ["O", "2g", 0, 0, 0.2697], ["O", "2h", 0.5, 0.5, 0.2588], ["O", "4i", 0, 0.5, 0.2533], ["O", "4l", 0.2699, 0, 0], ["O", "4m", 0.2534, 0, 0.5], ["O", "4n", 0.2511, 0.5, 0], ["O", "4o", 0.2495, 0.5, 0.5], ["O", "8r", 0.2497, 0.2497, 0.2489]]}}, "values": {"formation_energy_eV_per_atom": -2.979, "energy_above_hull_meV_per_atom": 62, "band_gap_eV": 1.41, "density_g_per_cm3": 3.71, "volume_Å3_per_atom": 9.64, "magnetic_order": "ferromagnetic", "kind_of_order_is_decided_in_this_method": false, "net_moment_μB_per_formula_unit": 2.0, "dimensions_of_bonding": 3, "is_polar": false, "nearest_neighbours_Å": {"Mg–O": 1.96, "Ti–O": 2.14, "Sr–O": 2.3}, "neighbours": {"Sr": "6 O (4 at 2.30 and 2 at 2.31 Å) [SrO₆ octahedron]", "Mg1, Mg2 and Mg3": "6 O at 1.96 to 2.16 Å [MgO₆ octahedron, uneven bonds]", "Mg4": "6 O (2 at 1.96, 2 at 2.11 and 2 at 2.17 Å) [MgO₆ octahedron, uneven bonds]", "Mg5, Mg6, Mg7 and Mg8": "6 O at 2.08 to 2.18 Å [MgO₆ octahedron, angles 85 to 98°]", "Ti": "6 O (4 at 2.14 and 2 at 2.23 Å) [TiO₆ octahedron]", "O1 and O4": "5 Mg at 1.96 to 2.18 Å and 1 Sr at 2.30 to 2.31 Å", "O2 and O6": "5 Mg at 2.04 to 2.15 Å and 1 Ti at 2.14 to 2.23 Å", "O3, O5, O7 and O8": "6 Mg at 2.08 to 2.17 Å"}, "shortest_distances_of_other_pairs_Å": {"Mg–Mg": 2.95, "Mg–Ti": 2.97, "Sr–Mg": 3.04}, "lowest_mixture_of_other_formulas": [{"formula": "MgO", "space_group": "Fm-3m", "share_of_atoms": 0.938, "formation_energy_eV_per_atom": -3.047, "structure_is_from": "the Materials Project"}, {"formula": "Sr2TiO4", "space_group": "I4/mmm", "share_of_atoms": 0.055, "formation_energy_eV_per_atom": -3.37, "structure_is_from": "the Materials Project"}, {"formula": "Ti", "share_of_atoms": 0.008}], "energy_above_that_mixture_meV_per_atom": 62}, "notes_on_the_results": {"notes": ["Through its 6 O, Sr shares edges with 12 Mg, and corners with 6 Mg. Through its 6 O, each Mg shares edges with 0 to 1 Sr, 10 to 12 Mg and 0 to 1 Ti, and corners with 0 to 2 Sr, 2 to 6 Mg (Mg–O–Mg 172 to 180°) and 0 to 2 Ti. Through its 6 O, Ti shares edges with 12 Mg, and corners with 6 Mg.", "Another structure of this formula, one from the Materials Project in space group P4/mmm too, lies 3 meV per atom above the crystal, which counts as a tie, and has nearly the same volume.", "The lowest calculated mixture of competing phases rests on the fitted energy of Ti, with which that metal's compounds are usually off by 0.1 eV for each of its atoms, and seldom by over 0.3. Alloys and other metal-rich compounds of Ti are left out in r²SCAN+U, and one of them might lower the mixture.", "The magnetic order is undecided, since the lowest states are too close to rank with confidence. The spins lie 8.5 Å or more apart and hardly couple, so they would be paramagnetic at all but the lowest temperatures.", "Occupations of the d shells' natural orbitals, out of 1 for each spin, with U = 1.4 eV on Ti: Ti, majority 0.98 × 2, 0.17, 0.13, 0.08 and minority 0.15, 0.13, 0.07, 0.06 × 2.", "The electrons with a U may settle in several states, and this is the lowest that a search found in this cell.", "Whether the band gap is direct is left open, since the calculated cell is nearly 32 copies of a smaller one, whose bands it folds together."]}, "run_times": {"relaxation_and_ground_state": ["The learned potential PET-MAD, first guess at the structure, which DFT may not use (64 atoms): 11 s on 4 vCPUs (Intel Xeon).", "r²SCAN+U single point, 13 runs (spin-polarised): from 11 s (64 atoms, 16 k-points, light settings) to 99 s (128 atoms, 36 k-points) on 16 vCPUs, summing to 8.2 min.", "r²SCAN+U search for the lowest filling of the orbitals (64 atoms, 4 k-points, spin-polarised, light settings): 65 s on 16 vCPUs (Intel Xeon).", "r²SCAN+U search for the lowest filling of the orbitals (64 atoms, 4 k-points, spin-polarised, light settings): 50 s on 4 vCPUs (Intel Xeon).", "r²SCAN+U relaxation (64 atoms, 36 k-points, spin-polarised, 6 steps): 97 s on 16 vCPUs (Intel Xeon).", "r²SCAN+U single point (64 atoms, 3×3×3 k-mesh, light settings): 53 s on 4 vCPUs (Intel Xeon).", "r²SCAN+U single point with band energies, 2 runs (64 atoms, 72 k-points, spin-polarised): 1.9 min (bands at 53 k-points) and 2.4 min (bands at 47 k-points) on 16 vCPUs (Intel Xeon).", "Together these used 4.2 vCPU-hours."]}}